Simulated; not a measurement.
{"material": "W(110) on SrMoO₃(110) (cubic perovskite structure)", "family": "metal films on ceramics with which they would react", "design": {"metal": "W(110)", "substrate": "SrMoO3(110)"}, "interface": "W(110) on SrMoO₃(110) (cubic perovskite structure)", "metal_structure": "bcc", "model": "A clean film on a clean face, at 0 K. It is strained to a common cell with at least six of its atoms to a layer, and never to a smaller one or a multiple of that, even where the two lattices match, so it usually meets the face at many different sites. The work of adhesion is the work to part them, or twice the metal's surface energy if that is less. The contact angle follows from it by the Young–Dupré equation.", "method": "r²SCAN+rVV10 with PAW at 450 eV, in the DFT code. The learned potential PET-MAD searched for the face's reconstruction and the film's placing, and DFT relaxed the lowest that it found, with the ceramic's lower half held and the film's outer layers rigid. There is no dipole correction. Each material's crystal and surface energy, and an insulator's band edges, were calculated once beforehand, and aren't among this design's timed runs.", "check_against_measurements": {"summary": "This method failed its check. On 45 pairs that would react, changes in the work of adhesion were 1.3 J/m² from those of liquid drops, mostly read at second hand, where 0.45 was allowed and predicting none gives 0.94. Under half of the large changes had the right sign. The drops' works were divided by 0.78, for temperature. A real drop lies on the products of its reaction, while this film lies on the unreacted crystal. The angle was not scored, and the height and any barrier are unchecked.", "properties": {}}, "warnings": ["This face is polar, so half of its outermost plane was moved to the slab's other side. A real one may be compensated otherwise."], "caution": "Some of these results are doubtful; see the notes after them.", "work_of_adhesion_J_per_m2": 2.97, "work_to_part_J_per_m2": 2.97, "work_to_part_before_sides_relax_J_per_m2": 4.73, "work_to_part_by_PET_MAD_J_per_m2": 2.27, "given_back_as_sides_relax_J_per_m2": {"film": 0.28, "ceramic": 1.49}, "contact_angle_degrees": 104, "metal_surface_energy_J_per_m2": 3.91, "ceramic_surface_energy_mean_of_both_faces_J_per_m2": 1.74, "first_layer_above_highest_ceramic_atom_angstrom": 1.51, "first_layer_to_nearest_ceramic_atom": {"W–O": {"least_angstrom": 2.02, "mean_angstrom": 2.31, "film_atoms": 6, "film_atoms_near_the_least": 5, "near_means_within_angstrom": 0.35}, "W–Mo": {"least_angstrom": 2.58, "mean_angstrom": 3.05, "film_atoms": 6, "film_atoms_near_the_least": 3, "near_means_within_angstrom": 0.35}, "W–Sr": {"least_angstrom": 3.09, "mean_angstrom": 3.47, "film_atoms": 6, "film_atoms_near_the_least": 3, "near_means_within_angstrom": 0.35}}, "in_the_top_angstrom_of_a_cell_of_the_bare_face": "1 O", "area_angstrom2": 44.4, "film_principal_strains": [0.0231, 0.0231], "angle_as_laid_between_film_shortest_in_plane_bond_and_face_shortest_repeat_degrees": 19.5, "k_mesh": [5, 3, 1], "crystals": ["SrMoO₃ is indexed in Pm-3m, with a = 3.961 Å, as DFT relaxed it. It started from the Materials Project's entry mp-18747, which PET-MAD relaxed first."], "structure_relaxed_by_PET_MAD": {"cell_angstrom": [[-5.602, 0.0, 0.0], [0.0, -7.922, 0.0], [0.0, 0.0, 26.938]], "elements": ["O", "O", "Mo", "Mo", "O", "O", "Sr", "Sr", "O", "O", "O", "O", "Mo", "Mo", "O", "O", "Sr", "Sr", "O", "O", "O", "O", "Sr", "Sr", "Mo", "Mo", "O", "O", "O", "O", "W", "W", "W", "W", "W", "W", "W", "W", "W", "W", "W", "W", "W", "W", "W", "W", "W", "W", "W", "W", "W", "W", "W", "W"], "positions_angstrom": [[-3.975, -3.96, 5.5], [-3.975, -7.921, 5.5], [-5.446, -3.958, 6.559], [-5.446, -7.919, 6.559], [-0.023, -1.98, 6.553], [-0.023, -5.941, 6.553], [-2.717, -1.979, 6.534], [-2.717, -5.94, 6.534], [-4.439, -3.962, 8.249], [-4.439, -0.001, 8.249], [-1.554, -3.96, 7.737], [-1.554, -7.921, 7.737], [-2.801, -3.961, 9.346], [-2.801, 0.0, 9.346], [-2.801, -1.98, 9.346], [-2.801, -5.942, 9.346], [0.0, -1.98, 9.346], [0.0, -5.942, 9.346], [-1.225, -3.881, 10.486], [-1.165, -0.122, 10.585], [-3.984, -3.949, 11.036], [-3.966, -7.94, 10.983], [-2.633, -1.944, 11.877], [-2.574, -5.885, 11.915], [0.227, -4.067, 12.51], [0.135, -7.887, 12.32], [-5.333, -2.017, 12.542], [-5.61, -5.956, 11.9], [-1.675, -3.747, 13.264], [-1.727, -7.856, 13.301], [-4.897, -2.196, 14.614], [-7.93, -2.323, 14.946], [-6.878, -4.854, 14.914], [-5.992, -7.47, 14.836], [-4.194, -4.884, 14.781], [-8.84, -7.462, 14.774], [-4.128, -0.858, 16.987], [-6.911, -0.918, 16.97], [-5.95, -3.529, 16.983], [-5.05, -6.174, 17.047], [-8.802, -3.52, 17.002], [-7.873, -6.181, 17.01], [-5.056, -2.212, 19.203], [-7.857, -2.212, 19.203], [-6.923, -4.853, 19.203], [-5.99, -7.493, 19.203], [-4.123, -4.853, 19.203], [-8.791, -7.493, 19.203], [-4.123, -0.892, 21.438], [-6.923, -0.892, 21.438], [-5.99, -3.532, 21.438], [-5.056, -6.173, 21.438], [-8.791, -3.532, 21.438], [-7.857, -6.173, 21.438]]}, "structure_relaxed_by_DFT": {"cell_angstrom": [[-5.602, 0.0, 0.0], [0.0, -7.922, 0.0], [0.0, 0.0, 26.938]], "elements": ["O", "O", "Mo", "Mo", "O", "O", "Sr", "Sr", "O", "O", "O", "O", "Mo", "Mo", "O", "O", "Sr", "Sr", "O", "O", "O", "O", "Sr", "Sr", "Mo", "Mo", "O", "O", "O", "O", "W", "W", "W", "W", "W", "W", "W", "W", "W", "W", "W", "W", "W", "W", "W", "W", "W", "W", "W", "W", "W", "W", "W", "W"], "positions_angstrom": [[-3.975, -3.96, 5.5], [-3.975, -7.921, 5.5], [-5.446, -3.958, 6.559], [-5.446, -7.919, 6.559], [-0.023, -1.98, 6.553], [-0.023, -5.941, 6.553], [-2.717, -1.979, 6.534], [-2.717, -5.94, 6.534], [-4.439, -3.962, 8.249], [-4.439, -0.001, 8.249], [-1.554, -3.96, 7.737], [-1.554, -7.921, 7.737], [-2.801, -3.961, 9.346], [-2.801, 0.0, 9.346], [-2.801, -1.98, 9.346], [-2.801, -5.942, 9.346], [0.0, -1.98, 9.346], [0.0, -5.942, 9.346], [-1.255, -3.893, 10.517], [-1.172, -0.103, 10.543], [-3.991, -3.934, 11.034], [-3.936, -7.925, 10.992], [-2.614, -1.929, 11.864], [-2.58, -5.9, 11.908], [0.23, -4.042, 12.491], [0.162, -7.866, 12.365], [-5.327, -1.986, 12.536], [-5.622, -5.956, 11.902], [-1.665, -3.695, 13.273], [-1.717, -7.884, 13.288], [-4.942, -2.181, 14.591], [-7.968, -2.296, 14.922], [-6.931, -4.867, 14.882], [-6.04, -7.481, 14.848], [-4.246, -4.908, 14.758], [-8.869, -7.472, 14.778], [-4.18, -0.883, 16.965], [-6.961, -0.93, 16.965], [-6.009, -3.553, 16.954], [-5.09, -6.186, 17.024], [-8.854, -3.546, 16.96], [-7.906, -6.213, 16.99], [-5.101, -2.228, 19.182], [-7.902, -2.228, 19.182], [-6.968, -4.868, 19.182], [-6.034, -7.509, 19.182], [-4.167, -4.868, 19.182], [-8.835, -7.509, 19.182], [-4.167, -0.907, 21.417], [-6.968, -0.907, 21.417], [-6.034, -3.548, 21.417], [-5.101, -6.189, 21.417], [-8.835, -3.548, 21.417], [-7.902, -6.189, 21.417]]}, "notes_on_the_results": {"known_limit": "There is no Hubbard U, and no spin unless the metal is a magnet, so the oxide's metal ions at the cut face may be poorly described. ", "warnings": ["By PET-MAD's energies of known phases, these two would react, by 0.11 eV an atom. This is their contact before any new phase has grown."]}, "run_times": ["search of a film's placings with PET-MAD (54 atoms): 46 s on 16 vCPUs (Intel Xeon).", "r²SCAN+rVV10 relaxation of a slab, 5 runs (24 to 54 atoms): 54 to 377 s each on 16 vCPUs (AMD EPYC, Intel Xeon)."]}